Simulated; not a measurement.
{"kind": "the pinning of a ferroelectric domain wall by a point defect", "material": "Hf₀.₅Zr₀.₅O₂ (ordered, in planes that alternate along c)", "phase": "the polar orthorhombic phase (Pca2₁), with its long axis a, its polar and spacer layers of oxygen stacked along b, and its polar axis c. Its non-polar parent is taken as the cubic fluorite", "condition": "on its own relaxed lattice", "wall": "180° wall on (010), with the tetragonal pattern reversed and the polar layers in register, which is locally Pbca", "domains": "B is A under the operation (a,b,−c) about a cation's site of the cubic fluorite. The tetragonal pattern is the oxygen columns' alternating shift along a.", "route": "As the wall moves, the threefold oxygens pass through the cations' plane, into the next tetrahedron along c. A layer that is half switched shears towards the monoclinic phase, and isn't counted as a form of this wall.", "defect": "Sr in place of Hf, with a charge of −2", "site": "at (0, 0, 0) of the non-polar parent's cell", "method": "Plane-wave PAW DFT at 0 K, with no applied field and no zero-point energy, in our DFT code, whose builds are named with the runs below. The main method is r²SCAN+rVV10, on whose forces the structures were relaxed. The periodic cell has 168 sites and two walls, and is 35 Å long. Its vectors are held at the clean cell's, midway through a step. The defect repeats every 7.3 Å along the wall, one to 53 Å², and every energy is for that area. A uniform background balances its charge, with no correction. Its images make a charged sheet, whose field can attract a wall that is more polarisable than a domain. One wall was put at 4 places, 5.0 Å apart. At each, the defect began on its own site, wherever the switching had carried that, and its diffusion wasn't searched. Deep in a domain the defect lies 11.3 Å or more from either wall. Each time DFT relaxed it, the learned potential PET-MAD then relaxed 11 shaken copies, and DFT tried the lowest other forms that it found, and those from the wall's other places, if any. PET-MAD also relaxed up to 10 starts each time with one nearby oxygen moved by about 1 Å. DFT tried up to three low forms from those, and any like forms from the other places, short of a hop, which lowered none of the structures. A wall's stated distance leaves out any slide or lean of under a fifth of a step. At its lowest place, the host's moves and any empty site count from a clean cell whose wall lies only about there, which can shift them by 0.1 Å or more. A climbing elastic band joins each place to the next. It began on the clean wall's path, and on another too where PET-MAD found a lower one from other orders of the moving rows. The values in r²SCAN, PBEsol, LDA and HSE06 are single points on the main method's structures, stretched to each one's own lattice, which tend to agree better than separate relaxations would. Our DFT code's energies are on a shifted 2×2×1 k-mesh, at a cutoff of 540 eV (510 in HSE06). Its search for lower electronic states was on for each of those points, which were closed shells, without spin.", "numerical_checks": "For 55 cases in AlN, GaN and ZnO, a cell of 1.5 or 2 times the area, with longer columns, changed 54 bindings by 0.012 eV on average (7% of their mean size, and 0.15 eV at most, though some under 0.04 eV rose by half or more), and one by 0.22 eV, or 46% (GaN's N vacancy with a charge of +3, which took another form in the wider cell). But the barrier through the defect, less the clean wall's, fell in 46 of the 47 that have one, on average by about 100% of its mean size, and in nine enough to change its sign. For three defects in PbTiO₃, at 2.25 times the area, those two changes were 27% and 87%. For six at HfO₂'s Pbca wall, at twice the area, they were 7% and 104%, and for a charged vacancy the second changed sign. At another of HfO₂'s (010) walls three bindings fell by 8 to 38%, most for a charged vacancy that had held the wall partway through a step. So barriers, and such bindings, hold only for the cell that is named. Other walls of fluorites, and the niobates, hadn't been compared so. In 16 cases VASP's bindings on the same structures differed by 4% on average. Three times as many shaken copies changed none of 15 defects in AlN, HfO₂ and PbTiO₃ by over 1 meV, but shakes can miss a lower form altogether. Only fluorites can have had such starts, and the method says if they did. ", "series": ["The 180° wall on (010), with the tetragonal pattern reversed and the polar layers in register, which is locally Pbca, moving so that the threefold oxygens pass through the cations' plane, into the next tetrahedron along c, in Hf₀.₅Zr₀.₅O₂ (ordered, in planes that alternate along c), on its own relaxed lattice, with a defect at (0, 0, 0) of the non-polar parent's cell, in a supercell of 168 sites, changing the defect", "The 180° wall on (010), with the tetragonal pattern reversed and the polar layers in register, which is locally Pbca, moving so that the threefold oxygens pass through the cations' plane, into the next tetrahedron along c, with Sr in place of a cation, with a charge of −2, at (0, 0, 0) of the non-polar parent's cell, in a supercell of 168 sites, changing the crystal"], "lab_check": "No measured wall energy, barrier or binding energy was found for HfO₂ or ZrO₂, so these values are unchecked. Of the first twelve 180° walls calculated in Hf₀.₅Zr₀.₅O₂, the main method's lowest is the one that is locally Pbca, which is the one that has been imaged (PMC8814215). That is a weak test, since earlier calculations agree. A preprint's line scans find more La at two of HfO₂'s walls than in the domains (arXiv:2603.15041), and our mark, set beforehand, was that La paired with a vacancy binds by over 0.05 eV at more than half of the walls. It does so at four of the six that were calculated, one of them by only 0.07 eV, and the other two give no binding, since the vacancy hops. That too is weak, as it tests only a sign, and our rule for telling a hop was settled after those runs.", "frame": "The wall lies in the xy plane, with the domain A above it and B below, and a step moves it upwards, so that B grows. From the non-polar parent, A's cations are shifted against its anions towards +x, and B's towards −x, and at a 90° wall both towards +z as well. A row is a line of atoms along x.", "meanings": "The binding energy is how far the lowest of the wall's places lies below the defect deep in the domain that it prefers. It's about zero or negative for a defect that repels the wall. The highest climb is the largest rise from any place to a later one as the wall passes, where steps beyond those calculated are taken to have the clean barrier.", "binding_energy_eV": {"r²SCAN+rVV10": 0.101, "r²SCAN": 0.107, "PBEsol": 0.097, "LDA": 0.09, "HSE06": 0.114}, "energy_deep_in_B_less_that_deep_in_A_eV": {"r²SCAN+rVV10": 0.0, "r²SCAN": 0.0, "PBEsol": 0.0, "LDA": 0.001, "HSE06": 0.0}, "clean_wall's_barrier_eV": {"r²SCAN+rVV10": 0.743, "r²SCAN": 0.774, "PBEsol": 0.729, "LDA": 0.766, "HSE06": 0.849}, "barrier_of_the_step_through_the_defect_upwards_and_downwards_eV": {"r²SCAN+rVV10": [0.854, 0.763], "r²SCAN": [0.908, 0.832], "PBEsol": [0.836, 0.752], "LDA": [0.826, 0.734], "HSE06": [0.981, 0.915]}, "highest_climb_to_pass_the_defect_upwards_and_downwards_eV": {"r²SCAN+rVV10": [0.973, 0.872], "r²SCAN": [0.998, 0.891], "PBEsol": [0.952, 0.855], "LDA": [0.993, 0.902], "HSE06": [1.074, 0.963]}, "agreement": "The methods agree on the sign of the defect's binding energy to the wall, and span 21% of the largest value. The methods agree on the sign of the barrier of the step through the defect, as the mean of its two directions, less the clean wall's, and span 86% of the largest value. The methods agree on the sign of the highest climb to pass the defect, in the harder direction, less the clean wall's barrier, and span 3% of the largest value.", "as_the_wall_passes": {"states": ["defect deep in A", "wall 8.8 Å below the defect", "top of band 1", "wall 3.8 Å below the defect", "top of band 2", "wall 1.2 Å above the defect", "top of band 3", "wall 6.3 Å above the defect", "defect deep in B"], "energies_eV": {"r²SCAN+rVV10": [0.0, -0.01, 0.637, -0.101, 0.753, -0.01, 0.872, 0.005, 0.0], "r²SCAN": [0.0, -0.013, 0.667, -0.107, 0.802, -0.03, 0.891, 0.003, 0.0], "PBEsol": [0.0, -0.01, 0.634, -0.097, 0.74, -0.013, 0.855, 0.004, 0.0], "LDA": [0.0, -0.007, 0.672, -0.09, 0.736, 0.003, 0.903, 0.005, 0.001], "HSE06": [0.0, -0.014, 0.74, -0.114, 0.867, -0.048, 0.959, 0.003, 0.0]}}, "in_r²SCAN+rVV10": {"clean_wall_energy_mJ_per_m2": -31, "single_domain": {"lattice_Å": {"a": 5.251, "b": 5.039, "c": 5.063}, "change_of_polarisation_as_the_wall_passes_by_Berry_phases_µC_per_cm2": 134.4}, "deep_in_A": {"Sr in place of Hf": {"distances_to_the_nearest_counter_ions_Å": [2.27, 2.33, 2.39, 2.42, 2.45, 2.46, 2.47, 3.13], "Bader_charge": 1.58}, "furthest_move_of_a_host_atom": "O, by 0.36 Å"}, "deep_in_B": {"Sr in place of Hf": {"distances_to_the_nearest_counter_ions_Å": [2.27, 2.33, 2.39, 2.42, 2.45, 2.46, 2.47, 3.13], "Bader_charge": 1.58}, "furthest_move_of_a_host_atom": "O, by 0.36 Å"}, "at_the_lowest_of_the_wall's_places": {"Sr in place of Hf": {"distances_to_the_nearest_counter_ions_Å": [2.28, 2.33, 2.39, 2.42, 2.47, 2.47, 2.48, 3.17], "Bader_charge": 1.58}, "furthest_move_of_a_host_atom": "O, by 0.38 Å"}}, "from_the_last_filled_level_to_the_first_empty_one_on_the_k-mesh_deep_in_A_deep_in_B_and_at_the_lowest_place_eV": {"about": "The charged sheet bends the bands across this cell, which can narrow these by 1 eV or more, and in a squat cell its images can widen them. So they're neither the crystal's gap nor a lone defect's level.", "r²SCAN+rVV10": [3.75, 3.75, 3.75], "HSE06": [4.75, 4.75, 4.76], "with_the_walls_and_no_defect": {"r²SCAN+rVV10": 4.6, "HSE06": 5.72}}, "structure_in_r²SCAN+rVV10": {"about": "The atoms within 3.9 Å of the defect at the lowest of the wall's places, in Å from it.", "atoms": ["Sr 0.000 0.000 0.000", "O 0.729 -0.764 -2.017", "O -1.347 -1.475 1.195", "O 0.778 2.032 -0.976", "O 1.345 -1.593 1.230", "O -1.339 1.356 1.567", "O -2.241 0.579 -0.862", "O 1.353 1.295 1.620", "O -1.810 -1.996 -1.667", "O 3.166 0.554 -0.880", "O 0.527 -3.272 -0.839", "Zr 2.545 2.359 0.104", "Zr -2.544 2.360 0.118", "Zr -2.527 -0.260 2.406", "Zr 2.531 -0.257 2.411", "Hf -0.016 -2.581 2.434", "Hf 0.012 2.709 2.390", "O 0.672 -0.797 3.472", "Zr -2.551 -0.270 -2.611", "Hf 0.020 -2.525 -2.656", "Zr 2.586 -0.298 -2.629", "Hf 0.024 2.718 -2.632", "Zr -2.518 -2.892 0.104", "Zr 2.519 -2.891 0.118"]}, "run_times": ["r²SCAN+rVV10 relaxation of the unit cell in our DFT code, with starts or steps proposed by the learned potential PET-MAD, and its Berry phases (12 atoms): 55 s on 8 vCPUs (AMD EPYC).", "r²SCAN+rVV10 relaxations and elastic bands of a clean wall in our DFT code, with starts or steps proposed by the learned potential PET-MAD (84 atoms): 2,424 s on 8 vCPUs (AMD EPYC).", "r²SCAN+rVV10 single points in our DFT code, with a search for lower electronic states (84 atoms): 437 s on 8 vCPUs (AMD EPYC).", "r²SCAN+rVV10 relaxations and elastic bands of the clean wall in the defect's cell, in our DFT code, with starts or steps proposed by the learned potential PET-MAD (168 atoms): 2,375 s on 16 vCPUs (AMD EPYC).", "r²SCAN+rVV10 relaxations of the defect with the wall at one place, in our DFT code, with starts or steps proposed by the learned potential PET-MAD, 6 runs (168 atoms): 253 to 1,218 s each on 16 vCPUs (AMD EPYC, Intel Xeon).", "r²SCAN+rVV10 relaxations in our DFT code, where the defect's forms at the wall's places differed, from each other's: 7 s on 16 vCPUs (AMD EPYC).", "a search by the learned potential PET-MAD for forms of the defect with one anion moved far, and r²SCAN+rVV10 relaxations in our DFT code of any low ones, 6 runs: 55 to 82 s each on 16 vCPUs (AMD EPYC, Intel Xeon 6975P-C).", "r²SCAN+rVV10 elastic bands of one step of the wall, in our DFT code, with starts or steps proposed by the learned potential PET-MAD, 3 runs (168 atoms): 1,058 to 2,008 s each on 16 vCPUs (AMD EPYC, Intel Xeon 6975P-C, Intel Xeon Platinum 8488C).", "r²SCAN+rVV10 single points in our DFT code, with a search for lower electronic states, 2 runs (168 atoms): 890 to 1,936 s each on 16 vCPUs (AMD EPYC, Intel Xeon 6975P-C).", "r²SCAN relaxation of the unit cell in our DFT code, with starts or steps proposed by the learned potential PET-MAD, and its Berry phases (12 atoms): 61 s on 8 vCPUs (AMD EPYC).", "r²SCAN single points in our DFT code, with a search for lower electronic states, 2 runs (168 atoms): 510 to 1,215 s each on 16 vCPUs (AMD EPYC).", "PBEsol relaxation of the unit cell in our DFT code, with starts or steps proposed by the learned potential PET-MAD, and its Berry phases (12 atoms): 62 s on 8 vCPUs (AMD EPYC).", "PBEsol single points in our DFT code, with a search for lower electronic states, 2 runs (168 atoms): 117 to 836 s each on 16 vCPUs (AMD EPYC, Intel Xeon).", "LDA relaxation of the unit cell in our DFT code, with starts or steps proposed by the learned potential PET-MAD, and its Berry phases (12 atoms): 55 s on 8 vCPUs (AMD EPYC).", "LDA single points in our DFT code, with a search for lower electronic states, 2 runs (168 atoms): 130 to 270 s each on 16 vCPUs (AMD EPYC).", "HSE06 relaxation of the unit cell in our DFT code, with starts or steps proposed by the learned potential PET-MAD (12 atoms): 60 s on 8 vCPUs (AMD EPYC).", "HSE06 single points in our DFT code, with a search for lower electronic states (168 atoms): 93 s on one H200.", "HSE06 single points in our DFT code, with a search for lower electronic states (168 atoms): 10,847 s on 16 vCPUs (Intel Xeon 6975P-C)."]}